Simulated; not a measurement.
{"formula": "Mn2FeAl", "space_group": "Imm2", "property": "magnetic moments under pressure", "method": {"name": "r²SCAN, from cells of slightly less and more volume with the shape and atoms relaxed, at 0 K", "program": "dft", "known_error": "In our tests of r²SCAN on three strongly magnetic metals, the net moment's fall with pressure was within 12% of the measured one in two of them, but three times too small in YFe₂, and in 29 crystals whose d ln m/d ln V was 1 or more, another meta-GGA found no magnetic order in half, and typically differed by a factor of two in the rest."}, "notes": ["r²SCAN can give V, Cr or Mn moments that are too large, or that the real metal lacks, and may then make it far too soft. In one test, on ten metals in which a third or more of the atoms were of those elements and had at least 1 μB, three bulk moduli were 24 to 43% below the measured ones, and the rest within 18%.", "The remaining notes are on the crystal's structure and ground state.", "r²SCAN puts the magnetic metals Cr, Fe and Co too low in energy beside many of their compounds, so one that has been made can seem unstable, most of all where that element is among its competing phases.", "r²SCAN can give a metal moments that are too large, or that the real one lacks, and can choose the wrong order.", "r²SCAN's large moments on Mn made several metals' volumes over 5% too large in our tests."], "values": {"log_moment_slope_with_log_volume": 1.1, "hydrostatic_bulk_modulus_GPa": 102}, "structure": {"cell": {"a": 3.42, "b": 3.987, "c": 7.6}, "sites": [["Mn", "2a", 0, 0, 0], ["Mn", "2b", 0, 0.5, 0.2493], ["Fe", "2a", 0, 0, 0.5086], ["Al", "2b", 0, 0.5, 0.7543]], "relaxed_in": "r²SCAN", "starting_structure": "a calculated one from the Alexandria database"}, "ground_state": {"method": "r²SCAN", "program": "dft", "energy_above_hull_meV_per_atom": 25, "magnetic_order": "antiferromagnetic"}, "notes_on_the_results": {"notes": ["With 2% less and more volume (steps of 0.02 in ln V), and the shape and atoms relaxed, in the same magnetic order, the pressure changes by +2.18 and −1.91 GPa, which is a bulk modulus of 102 GPa. Each 1% of volume changes a by 0.49%, b by 0.24% and c by 0.26%.", "The integral of the spin density's size, which is 2.33 μB per atom, changes by −2.16% when squeezed and by +2.23% when stretched, so d ln m/d ln V is 1.10.", "The remaining notes are on the crystal's structure and ground state.", "The crystal's relaxation began in space group F-43m with 4 atoms in the primitive cell, and didn't keep that symmetry."]}, "run_times": {"this_property": ["r²SCAN relaxation in a fixed cell, 8 runs (8 atoms, 880 k-points, spin-polarised): from 19 s (2 steps) to 38 s (3 steps) on 16 vCPUs (AMD EPYC), summing to 3.5 min."]}}